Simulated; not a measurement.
{"formula": "Sm", "space_group": "R-3m", "property": "the elastic constants, and the bulk, shear and Young's moduli, in a hybrid", "method": {"name": "small strains in a hybrid, starting from the crystal as relaxed in B3LYP", "program": "dft", "run_in": "B3LYP", "as_run": ["The DFT code strained the relaxed crystal in B3LYP. Its stresses are corrected for a coarse k-mesh by runs of r²SCAN. r²SCAN has next to no gap there, so that correction is rough. With unscreened exchange a metal's shear constants may be further off. In our tests of HSE06 on six metals, a third fewer k-points along each axis of the coarse mesh moved the bulk modulus by up to 1% and the shear modulus by up to 17%."], "by_quantity": ["elastic constant C₁₁, elastic constant C₁₂, elastic constant C₁₃, elastic constant C₃₃, elastic constant C₄₄, elastic constant C₆₆, isotropic Poisson's ratio, isotropic shear modulus, isotropic Young's modulus: B3LYP; perhaps far from converged in the k-mesh"], "in_general": "The crystal is strained slightly along each independent direction, in the hybrid that relaxed it and its own magnetic order. Each cell's atoms are relaxed on a coarse k-mesh, and r²SCAN's change of stress on a fine one corrects for that, except in a magnetic or correlated insulator, or where a strain nearly closes r²SCAN's gap. The moduli are Hill's means at 0 K. The DFT code relaxes the crystal and each strained cell's atoms, and gives the stresses. Our own scripts combine them and fit the constants.", "caveats": ["A hybrid's shear constants of a metal may be far from converged on this k-mesh, and any instability may be the mesh's. In one test in PBE0, C₁₁ − C₁₂ ran from −29 to +86 GPa over five meshes.", "Those differ slightly, which adds to the error of any difference between the runs, and can by itself fail a check.", "Our PAW files hold the 4f electrons of Sm in the core, as those of a trivalent ion, so its 4f moments and levels are left out unless a method treats that shell by name."]}, "structure": {"cell": {"a": 3.719, "c": 26.628}, "sites": [["Sm", "3a", 0, 0, 0], ["Sm", "6c", 0, 0, 0.2223]], "relaxed_in": "B3LYP", "starting_structure": "a measured one from the Crystallography Open Database"}, "values": {"bulk_modulus_in_GPa": 36, "shear_modulus_in_GPa": 21, "Young's_modulus_in_GPa": 52}, "notes_on_the_results": {"notes": ["The DFT code strained the relaxed crystal in B3LYP. Its stresses are corrected for a coarse k-mesh by runs of r²SCAN. r²SCAN has next to no gap there, so that correction is rough. With unscreened exchange a metal's shear constants may be further off. In our tests of HSE06 on six metals, a third fewer k-points along each axis of the coarse mesh moved the bulk modulus by up to 1% and the shear modulus by up to 17%.", "Elastic constants in GPa (atoms relaxed under strains of about 2%, x along a and y in the plane of a and b): C₁₁ = 66.3, C₁₂ = 20.3, C₁₃ = 19.2, C₃₃ = 71.2, C₄₄ = 17.4, C₁₄ = 4.1.", "A polycrystal, by Hill's mean: bulk modulus 35.7 GPa, shear modulus 20.6 GPa, Young's modulus 51.9 GPa, Poisson's ratio 0.26.", "Held at the hybrid's lattice and not its own, and with its atoms relaxed, r²SCAN gives a bulk modulus of 31.2 GPa and a shear modulus of 18.9 GPa."]}, "run_times": {"this_calculation": ["r²SCAN relaxation in a fixed cell for the elastic constants, 5 runs (3 atoms, 20×20×20 k-mesh): from 16 s (2 steps) to 71 s (3 steps) on 16 vCPUs (AMD EPYC), summing to 3.7 min.", "B3LYP relaxation in a fixed cell for the elastic constants, 4 runs (3 atoms, 432 k-points): from 4.2 min (3 steps) to 5.5 min (4 steps) on 16 vCPUs (AMD EPYC), summing to 19 min.", "r²SCAN single point for the elastic constants, 4 runs (3 atoms, 432 k-points): 8 to 9 s each on 4 vCPUs (AMD EPYC), summing to 33 s.", "r²SCAN single point for the elastic constants, 4 runs (3 atoms, 20×20×20 k-mesh): 16 to 68 s each on 16 vCPUs, summing to 2.4 min.", "B3LYP single point for the elastic constants, unfinished (3 atoms, 675 k-points): 5.0 h on 16 vCPUs (AMD EPYC).", "Together these used 87 vCPU-hours."]}}